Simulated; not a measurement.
{"series": "Capture at the (+2/+1) level of defects on a site of O in monoclinic ZrO₂", "what_changes": "the atom that is put in", "about": "These values are gathered from the members' own records, and the series may have further members that aren't given here. A pair of members is compared in the methods that have both. The methods disagree on it if two put it in opposite orders, each by more than any stated margin, and it's otherwise too close to tell if one is within that margin. Signs are counted likewise. A percentage is null where the mean size is within the margin. Agreement between methods doesn't show that they're right.", "quantities": [{"quantity": "the level above the valence band, in eV", "methods_and_checks": ["DFT, in supercells of 120 to 224 sites, with the screened hybrid HSE06, r²SCAN with 1/ε∞ of exact exchange (DD-r²SCAN), the middle-range hybrid HISS and plain r²SCAN. Each has its own band edges and its own curves, along the line between the two charges' minima. A small v is a vacancy. HSE06's levels passed their lab check, missing 55 measured ones, mostly in Si, Ge and GaN, by 0.13 eV on average (10% of the gap), while HISS's and r²SCAN's failed it. HSE06's differences within a host missed by 0.14 eV, nearly their own mean size, its only three in oxides were about 0.4 eV too shallow, and no gate oxide or silicon nitride was checked."], "members": [{"member": "v_O", "HSE06": 3.7, "DD-r²SCAN": 4.0, "HISS": 4.29, "r²SCAN": 2.86}, {"member": "S_O", "note": "Its own record has further notes. In S_O(+2), S has left its site. In S_O(+1), S has left its site.", "HSE06": 2.74, "DD-r²SCAN": 2.99, "HISS": 3.33, "r²SCAN": 1.78}, {"member": "Cl_O", "note": "Its own record has further notes. It's outside the gap in r²SCAN.", "HSE06": 0.42, "DD-r²SCAN": 0.81, "HISS": 0.89}, {"member": "As_O", "note": "Its own record has further notes. In As_O(+2), As has left its site. In As_O(+1), As has left its site.", "HSE06": 2.75, "DD-r²SCAN": 3.13, "HISS": 3.28, "r²SCAN": 2.06}, {"member": "Se_O", "note": "Its own record has further notes. In Se_O(+2), Se has left its site. In Se_O(+1), Se has left its site.", "HSE06": 2.74, "DD-r²SCAN": 2.97, "HISS": 3.29, "r²SCAN": 1.82}, {"member": "Te_O", "note": "Its own record has further notes. In Te_O(+2), Te has left its site. In Te_O(+1), Te has left its site.", "HSE06": 3.38, "DD-r²SCAN": 3.66, "HISS": 3.94, "r²SCAN": 2.6}]}, {"quantity": "the mean of the two charges' relaxation energies, in eV", "methods_and_checks": ["DFT, in supercells of 120 to 224 sites, with the screened hybrid HSE06, r²SCAN with 1/ε∞ of exact exchange (DD-r²SCAN), the middle-range hybrid HISS and plain r²SCAN. Each has its own band edges and its own curves, along the line between the two charges' minima. A small v is a vacancy. These missed their lab check: 20 in HSE06, mostly in GaN, were too large by 0.17 eV on average (53% of their mean), as an offset and not a factor, though changes within a host were good to 28%."], "members": [{"member": "v_O", "HSE06": 1.13, "DD-r²SCAN": 1.16, "HISS": 1.22, "r²SCAN": 1.05}, {"member": "S_O", "note": "Its own record has further notes. In S_O(+2), S has left its site. In S_O(+1), S has left its site.", "DD-r²SCAN": 2.31, "HISS": 2.46, "r²SCAN": 2.01}, {"member": "Cl_O", "note": "Its own record has further notes. HSE06's, DD-r²SCAN's, HISS's and r²SCAN's rest on an extended curve.", "HSE06": 1.31, "DD-r²SCAN": 1.3, "HISS": 1.45}, {"member": "As_O", "note": "Its own record has further notes. In As_O(+2), As has left its site. In As_O(+1), As has left its site.", "HSE06": 0.98, "DD-r²SCAN": 1.01, "HISS": 1.07, "r²SCAN": 0.9}, {"member": "Se_O", "note": "Its own record has further notes. In Se_O(+2), Se has left its site. In Se_O(+1), Se has left its site.", "HSE06": 1.95, "DD-r²SCAN": 2.03, "HISS": 2.15, "r²SCAN": 1.8}, {"member": "Te_O", "note": "Its own record has further notes. In Te_O(+2), Te has left its site. In Te_O(+1), Te has left its site.", "HSE06": 1.53, "DD-r²SCAN": 1.62, "HISS": 1.7, "r²SCAN": 1.41}]}, {"quantity": "the classical barrier to capturing an electron, in eV, where the level is in the gap and the curves give one under 2.5", "methods_and_checks": ["DFT, in supercells of 120 to 224 sites, with the screened hybrid HSE06, r²SCAN with 1/ε∞ of exact exchange (DD-r²SCAN), the middle-range hybrid HISS and plain r²SCAN. Each has its own band edges and its own curves, along the line between the two charges' minima. A small v is a vacancy. These missed their lab check: half of 16 in HSE06 were 0.12 to 2.3 eV where the measured activation energy is under 0.09, so a high one doesn't show that the real capture is slow."], "members": [{"member": "v_O", "note": "HSE06's, DD-r²SCAN's, HISS's and r²SCAN's rest on an extended curve.", "HSE06": 0.06, "r²SCAN": 0.02}, {"member": "S_O", "note": "Its own record has further notes. In S_O(+2), S has left its site. In S_O(+1), S has left its site. r²SCAN's rests on an extended curve. In HSE06 and HISS the carrier moves to other atoms on the way to the conduction band, and the curves follow it.", "r²SCAN": 0.01}, {"member": "Cl_O", "note": "Its own record has further notes."}, {"member": "As_O", "note": "Its own record has further notes. In As_O(+2), As has left its site. In As_O(+1), As has left its site."}, {"member": "Se_O", "note": "Its own record has further notes. In Se_O(+2), Se has left its site. In Se_O(+1), Se has left its site. HSE06's, HISS's and r²SCAN's rest on an extended curve.", "r²SCAN": 0.05}, {"member": "Te_O", "note": "Its own record has further notes. In Te_O(+2), Te has left its site. In Te_O(+1), Te has left its site. HSE06's, DD-r²SCAN's, HISS's and r²SCAN's rest on an extended curve.", "HSE06": 0.04, "HISS": 0.06, "r²SCAN": 0.01}]}, {"quantity": "the classical barrier to capturing a hole, in eV, where the level is in the gap and the curves give one under 2.5", "methods_and_checks": ["DFT, in supercells of 120 to 224 sites, with the screened hybrid HSE06, r²SCAN with 1/ε∞ of exact exchange (DD-r²SCAN), the middle-range hybrid HISS and plain r²SCAN. Each has its own band edges and its own curves, along the line between the two charges' minima. A small v is a vacancy. These missed their lab check: half of 16 in HSE06 were 0.12 to 2.3 eV where the measured activation energy is under 0.09, so a high one doesn't show that the real capture is slow."], "members": [{"member": "v_O"}, {"member": "S_O", "note": "Its own record has further notes. In S_O(+2), S has left its site. In S_O(+1), S has left its site.", "HSE06": 0.02, "DD-r²SCAN": 0.05, "HISS": 0.05, "r²SCAN": 0.02}, {"member": "Cl_O", "note": "Its own record has further notes. HSE06's, DD-r²SCAN's and HISS's rest on an extended curve.", "DD-r²SCAN": 0.04, "HISS": 0.05}, {"member": "As_O", "note": "Its own record has further notes. In As_O(+2), As has left its site. In As_O(+1), As has left its site. HSE06's is not found, as the level stops moving."}, {"member": "Se_O", "note": "Its own record has further notes. In Se_O(+2), Se has left its site. In Se_O(+1), Se has left its site.", "r²SCAN": 0.0}, {"member": "Te_O", "note": "Its own record has further notes. In Te_O(+2), Te has left its site. In Te_O(+1), Te has left its site."}]}]}